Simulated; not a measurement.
{"step": "Hf(NH2)I2* + H* → Hf(NH2)I* + HI*", "face": "HfN(100)", "about": "Part of a network of reactions for the thermal atomic layer deposition of HfN on itself. The slab was cut from the crystal at rev-vdW-DF2's lattice (a = 4.529 Å), and is 6.9 Å thick, with its lowest 50% of atoms held and Hf and N outermost. In rev-vdW-DF2 it had the lowest surface energy of 6 endings with the film's own formula, of 6 low-index faces that aren't polar, each in its smallest cell. In rev-vdW-DF2's tests of this slab with Cl, CO and an adatom, a finer k-mesh than the energies' moved an energy of adsorption by up to 0.02 eV (1.1%), a wider cell (where the site was the same) by 0.01 eV (0.6%), and more held layers by 0.07 eV (3.0%), where the percentages are of those energies' mean size. Its low work function can bring the program's warning of density in the vacuum, but 7.5 Å more vacuum moved the energies of NH₃, NH₂ and Br by at most 0.001 eV (0.1% of their binding). Vibrations are taken on a rigid slab, so by the reduced mass the stretch of a bond to one of its N, other than H's, can be a quarter or more too low.", "method": "Plane-wave PAW DFT in our DFT code. rev-vdW-DF2 made the structures and vibrations, from starts that learned potentials proposed, and r²SCAN+rVV10, optB88-vdW and RPBE are single points on those structures. optB88-vdW is close kin to rev-vdW-DF2, so their agreement shows little, and RPBE has no dispersion, so it binds large fragments too weakly. A star marks what is adsorbed. Each fragment is alone in its cell on a clean face, where a film that grows is crowded and rough. Energies are electronic, with no zero-point energy unless they say so. The slab is Hf40N40, with its lowest 40 atoms held, in a cell of 1.03 nm² by 25 Å, with a dipole correction. Its k-mesh is 2×2 shifted for structures and 3×3 for energies, which are extrapolated from a Gaussian smearing of 0.2 eV. Each energy had a search for lower electronic states. rev-vdW-DF2's also tested for a magnet, and the other methods have spin only where it found one. Reactants and products are each at their lowest found, and apart, from runs that aren't among those timed here.", "search": "The learned potential PET-MAD began 36 scans and 80 guesses with the bonds half made, and refined the lowest.", "known_errors": ["Against 9 binding energies of H, O and small molecules on Ru, Rh and Ir, derived from measurements, the mean absolute error was 0.33 eV (29% of the mean size) in rev-vdW-DF2, 0.49 (43%) in r²SCAN+rVV10, 0.33 (29%) in optB88-vdW and 0.29 (25%) in RPBE. In rev-vdW-DF2, all of them were too strong. RPBE's error is mostly that of NH₃ and two alkanes, which it binds too weakly or not at all. In rev-vdW-DF2, 7 differences between them of over 0.2 eV (0.61 on average) were 25% off, and 100% had the right sign. So rev-vdW-DF2 missed our pass mark (0.2 eV and 25%, with differences under 50% off and 85% right in sign). Trends between faces are barely tested. No measured case had a halogen, a precursor or a large ligand, or was on Mo or a compound.", "In all 26 whole reactions that were checked against tabulated enthalpies (of metal halides, carbonyls and RuO₄), all four methods put the way from the gaseous precursor to the film too far uphill, by a mean 1.6 to 1.9 eV a molecule (47% to 57% of the mean size). Their spread doesn't show this error, and how it's shared among the steps is unknown.", "A random 162 steps were searched again on PET-MAD alone, about three times as hard and from another seed. In rev-vdW-DF2 its top was over 0.1 eV lower (about 14% of a typical barrier) in 24, and that much higher in 11. Only 10 of the lower ones were converged saddles that lead to the products, and those were at most 0.5 eV lower.", "As a test of the program alone, VASP made r²SCAN+rVV10 single points on the same structures for 1099 steps of smaller fragments without spin. Its barriers differed from our DFT code's by a mean 0.004 eV (0.6% of their mean size), and by at most 0.03."], "outcome": "Its barrier is unknown, which doesn't show that the step is slow. The search with the potential found no path from these reactants to these products.", "notes": ["HI* has no energy, as it relaxed to H* + I*."], "run_times": ["a search for a fragment's poses with the learned potential PET-MAD (86 atoms): 356 s on 16 vCPUs (Intel Xeon).", "a search for a step's saddles with the learned potential PET-MAD (87 atoms): 1,096 s on 16 vCPUs (Intel Xeon)."]}